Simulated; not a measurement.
{"formula": "MnRh5Al4", "space_group": "P4/mmm", "property": "optical response and colour of a metal", "method": {"name": "r²SCAN", "program": "dft", "known_error": "In our tests on 21 metals, its reflectance near 633 nm missed the measured one by 4 percentage points in the median, but by 19 to 28 in copper, TiN and AuAl₂, and in an earlier test by 38 in VN."}, "notes": ["The spectrum is that of independent particles, without local fields or spin–orbit coupling. The free electrons' damping isn't calculated, but taken as 0.1 eV. The transitions between bands are smeared by 0.1 eV, and their lifetimes, which would smooth peaks and dips, are left out.", "A reflectance is a flat surface's at normal incidence, and the colour is that of its mirror reflection in daylight. They and ε are means over polarisations. The film is free-standing and has that mean ε, and the sunlight is AM1.5G. The sphere is far smaller than the wavelength, and a value for a range is a mean over photon energy.", "These are the figures of the magnetic order that is given, and can change much with that order. The plasma energy and colour can be far off if the moments are false.", "The lowest plasmon is taken as the first energy at which ε₁ rises through zero with an ε₂ under 2, or under 5 if that zero is sharp. The strongest peak of energy loss can lie far higher. Over 8 eV ε₁ often grazes zero, so the plasmon can be many eV wide, and another zero could have counted. Its energy hasn't been tested against measurement.", "The remaining notes are on the crystal's structure and ground state.", "r²SCAN can give a metal moments that are too large, or that the real one lacks, and can choose the wrong order."], "values": {"unscreened_plasma_energy_of_free_electrons_eV": 4.09, "least_unscreened_plasma_energy_over_polarisations_eV": 3.64, "polarisation_of_plasmon_and_onset": "across c", "lowest_plasmon_eV": 19.65, "interband_onset_eV": null, "reflectance_percent": {"450 nm": 46, "550 nm": 51, "633 nm": 53, "650 nm": 53}, "permittivity_at_633_nm": {"ε1": 0.79, "ε2": 20}, "interband_ε2": {"0.5 eV": 31, "0.75 eV": 30, "1 eV": 30, "1.25 eV": 26, "1.5 eV": 23, "2 eV": 20, "3 eV": 12, "5 eV": 6.3}, "colour_CIELAB": {"L*": 76, "a*": 2, "b*": 5, "C*": 5}, "sunlight_absorbed_by_an_opaque_piece_percent": 46, "daylight_through_a_10_nm_film_percent": 27, "width_of_hyperbolic_range_eV": 0.0, "absorption_of_a_small_sphere_in_water_um2_per_um3": {"400 to 700 nm": 17, "700 to 1350 nm": 5.6}, "mean_interband_ε2_from_800_to_2500_nm": 28}, "structure": {"cell": {"a": 2.987, "c": 15.008}, "sites": [["Mn", "1a", 0, 0, 0], ["Rh", "1d", 0.5, 0.5, 0.5], ["Rh", "2h", 0.5, 0.5, 0.1066], ["Rh", "2h", 0.5, 0.5, 0.3029], ["Al", "2g", 0, 0, 0.1994], ["Al", "2g", 0, 0, 0.4001]], "relaxed_in": "r²SCAN", "starting_structure": "a calculated one from the Alexandria database"}, "ground_state": {"method": "r²SCAN", "program": "dft", "energy_above_hull_meV_per_atom": 11, "magnetic_order": "ferromagnetic"}, "notes_on_the_results": {"notes": ["The free electrons' plasma energy is 4.09 eV (4.3 across c and 3.6 along c). The plasmon is given for light polarised across c, where the crystal conducts best. That polarisation's ε₁ first rises through zero at 0.89 eV, but with an ε₂ of 29 that is too damped to count as a plasmon. The lowest zero that is sharp, or has little loss, is the plasmon at 19.65 eV.", "Up to 8 eV, the mean ε₂ of the transitions between bands has a local peak of 8.0 at 6.4 eV. For light polarised across c, the ε₂ of the transitions between bands is already over 1 at 0.3 eV, the lowest energy that is looked at, so no onset is given. A clear window, in which it stays under 1 just above the plasmon, is looked for only where the plasmon lies under 5 eV.", "At 633 nm, by axis, ε is 1.4 + 22i across c and −0.52 + 17i along c. Depending on the polarisation, it reflects 54% across c and 52% along c, a contrast of 3 points by the unrounded values.", "The absorption of a small sphere of it in water has no strong, clear peak between 0.5 and 5 eV, but rises to 63 μm² per μm³ by 5 eV. The sphere's plasmon needs ε₁ near −3.5 and a small ε₂.", "From 1.00 eV to 2.01 eV, ε₁ is negative for one polarisation and positive for another, and that is the widest of several such stretches. But to count as hyperbolic it has to be larger in size than ε₂ in both, and no such range is 0.05 eV wide. Within that stretch it comes nearest at 1.68 eV, where ε is 3.0 + 21i across c and −2.1 + 20i along c."]}, "run_times": {"this_property": ["r²SCAN single point with independent-particle optics (10 atoms, 648 k-points, 133 bands, k·p interpolation between the k-points, spin-polarised): 3.5 min on 4 vCPUs (AMD EPYC)."]}}